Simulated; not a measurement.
{"formula": "SrCaF4", "space_group": "R-3m", "property": "relaxed structure and formation energy", "method": {"name": "r²SCAN", "program": "dft", "known_error": "On oxides and halides in our tests, it missed measured formation enthalpies by 0.07 eV per atom and volumes by 1% on average. Its competing phases and elements may have used any of our builds. Put on one zero, their energies agreed within 0.13 meV per atom in nine of ten, but about one magnetic run in fifty ended in another state."}, "notes": ["A learned potential took the relaxation's first steps, and DFT finished it. No distortion of lower symmetry was looked for, except any that an order of spins or orbitals brings, so the crystal may be unstable against one.", "The hull is built from a list of measured and predicted phases of these elements, in the same method. Most of those were relaxed by a learned potential and then loosely by DFT, which in a few left the potential's cell as it was.", "A label such as F1 counts that element's sites, in the structure's order.", "The formation energy is relative to fcc Sr (ferromagnetic in r²SCAN, unlike the real metal; the moments lower that metal by about 8 meV per Sr atom), fcc Ca and F₂ molecules.", "The gap of a halide in r²SCAN is typically 25 to 35% too narrow, by our tests."], "structure": {"cell": {"a": 3.979, "c": 19.408}, "sites": [["Sr", "3a", 0, 0, 0], ["Ca", "3b", 0, 0, 0.5], ["F", "6c", 0, 0, 0.1292], ["F", "6c", 0, 0, 0.3794]], "relaxed_in": "r²SCAN", "before_relaxation": {"source": "a calculated one from the Alexandria database", "space_group": "R-3m", "cell": {"a": 4.029, "c": 19.632}, "sites": [["Sr", "3a", 0, 0, 0], ["Ca", "3b", 0, 0, 0.5], ["F", "6c", 0, 0, 0.1292], ["F", "6c", 0, 0, 0.3793]]}}, "values": {"formation_energy_eV_per_atom": -4.228, "energy_above_hull_meV_per_atom": 15, "cohesive_energy_eV_per_atom": 5.46, "band_gap_eV": 7.62, "gap_is_direct": false, "least_direct_gap_eV": 7.82, "density_g_per_cm3": 3.81, "volume_Å3_per_atom": 14.79, "magnetic_order": "none", "dimensions_of_bonding": 3, "is_polar": false, "nearest_neighbours_Å": {"Ca–F": 2.34, "Sr–F": 2.47}, "neighbours": {"Sr": "8 F (6 at 2.47 and 2 at 2.51 Å) [SrF₈ cube]", "Ca": "8 F (2 at 2.34 and 6 at 2.41 Å) [CaF₈ cube]", "F1": "3 Ca at 2.41 Å and 1 Sr at 2.51 Å", "F2": "1 Ca at 2.34 Å and 3 Sr at 2.47 Å"}, "shortest_distances_of_other_pairs_Å": {"Sr–Ca": 3.97, "Sr–Sr": 3.98, "Ca–Ca": 3.98}, "lowest_mixture_of_other_formulas": [{"formula": "CaF2", "space_group": "Fm-3m", "share_of_atoms": 0.5, "formation_energy_eV_per_atom": -4.245, "structure_is_from": "the Materials Project"}, {"formula": "SrF2", "space_group": "Fm-3m", "share_of_atoms": 0.5, "formation_energy_eV_per_atom": -4.24, "structure_is_from": "the Materials Project"}], "energy_above_that_mixture_meV_per_atom": 15}, "notes_on_the_results": {"notes": ["Through its 8 F, Sr shares edges with 6 Sr and 6 Ca. Through its 8 F, Ca shares edges with 6 Sr and 6 Ca.", "Another structure of this formula, one from Alexandria in space group I4_1/amd, lies 1 meV per atom below the crystal, which counts as a tie, and has nearly the same volume.", "No moments survive from a start with parallel spins.", "The band gap is indirect, from the zone-boundary point k = (0, 0.5, 1) to Γ. The least direct gap lies at Γ. Here k is in the reciprocal axes of the conventional cell."]}, "run_times": {"relaxation_and_ground_state": ["The learned potential PET-MAD, first guess at the structure, which DFT may not use (6 atoms): 16 s on 4 vCPUs (AMD EPYC).", "r²SCAN single point, 2 runs (6 atoms): 6 s (500 k-points) and 7 s (108 k-points, spin-polarised) on 4 vCPUs (AMD EPYC).", "r²SCAN relaxation (6 atoms, 108 k-points, 7 steps): 7 s on 4 vCPUs (AMD EPYC).", "r²SCAN single point with band energies, 2 runs (6 atoms, 108 k-points): 6 s (bands at 88 k-points) and 6 s (bands at 16 k-points) on 4 vCPUs (AMD EPYC).", "Together these used 3.2 vCPU-minutes."]}}